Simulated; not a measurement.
{"formula": "CuGeO3", "space_group": "Pmma", "property": "the electronic and static permittivities, Born charges and optical vibrations at Γ", "method": {"name": "the dielectric response, starting from the crystal as relaxed in HSEsol", "program": "our DFT code", "run_in": "HSEsol", "as_run": ["Our DFT code calculated the response to a field and the vibrations at Γ by perturbation theory in HSEsol, for the relaxed crystal, in its magnetic order. The force constants come from a coarser k-mesh than usual, on which soft polar vibrations come out too soft."], "by_quantity": ["birefringence: HSEsol, of the electrons alone, at long wavelengths; in size", "refractive index: HSEsol, of the electrons alone, at long wavelengths"], "in_general": "Perturbation theory gives the electronic permittivity and, except in most magnets, the Born charges. Where it can't take the ground state's functional, another stands in. Harmonic vibrations give the ions' part. Against measurements, r²SCAN's electronic permittivity was typically 5% off (HSE06's 2%), at worst 31% high or 66% low, and the top frequency 3%. Across 120 crystals, r²SCAN's static permittivity was typically 4% off below 20, and 21% above. Our DFT code gives the electrons' response and force constants. A repeat uses VASP. Our own scripts take slopes where runs give only forces or Berry phases, impose symmetry and sum rules, find the modes, and apply Gonze and Lee's formulas."}, "caution": "Some of these results are doubtful; see the notes after them.", "structure": {"cell": {"a": 8.539, "b": 2.926, "c": 4.814}, "sites": [["Cu", "2a", 0, 0, 0], ["Ge", "2f", 0.25, 0.5, 0.4166], ["O", "2e", 0.25, 0, 0.6211], ["O", "4j", 0.0841, 0.5, 0.2099]], "relaxed_in": "HSEsol", "starting_structure": "a measured one from the Crystallography Open Database"}, "values": {"electronic_permittivity": 3.38, "static_permittivity": 6.5, "refractive_index": 1.838, "birefringence": 0.17, "lowest_optical_vibration_at_Γ_in_cm⁻¹": 31, "highest_vibration_at_Γ_without_the_longitudinal_shift_in_cm⁻¹": 901, "highest_vibration_at_Γ_with_the_longitudinal_shift_in_cm⁻¹": 901}, "notes_on_the_results": {"notes": ["Our DFT code calculated the response to a field and the vibrations at Γ by perturbation theory in HSEsol, for the relaxed crystal, in its magnetic order. The force constants come from a coarser k-mesh than usual, on which soft polar vibrations come out too soft.", "Electronic permittivity ε∞, with the ions held: 3.23 along a, 3.77 along b and 3.14 along c, with a mean of 3.38. Well below the gap and above the vibrations, the mean gives a refractive index of 1.838, and the birefringence is 0.170. Light that passes straight through the layers has indices of 1.798 and 1.942, which differ by 0.144.", "Born charges in e, as means over directions: Cu +1.92 (principal values +1.31, +2.01 and +2.44), Ge +3.33 (principal values +2.79, +3.57 and +3.62), O1 −1.83 (principal values −2.53, −1.60 and −1.37), O2 −1.71 (principal values −2.30, −1.76 and −1.06).", "Static permittivity, with the ions free and the cell held: 7.54 along a, 6.49 along b and 5.51 along c, with a mean of 6.51. For a field straight across the layers it is 5.51. Of the 3.13 that the ions add to the mean, 0.60 comes from the vibration at 541 cm⁻¹ (kinetic energy 73% O and 25% Cu), 0.44 from that at 223 cm⁻¹ (57% O and 40% Cu) and 0.41 from that at 323 cm⁻¹ (58% O and 41% Cu). The lowest vibration that adds 0.1 or more is at 31 cm⁻¹ (62% Cu and 31% O), and adds 0.27. The polar vibrations' mean frequency, weighted by what each adds and taken over inverse squares, is 99 cm⁻¹.", "Optical vibrations at Γ, without the longitudinal shift, run from 31 to 901 cm⁻¹, and number 27. The lowest one's kinetic energy is 62% Cu and 31% O, and the highest one's 86% O and 14% Ge. With the field that a long polar wave brings, the polar vibrations reach 896 cm⁻¹ at most, so the highest frequency is still the 901 of one that isn't polar."]}, "run_times": {"this_calculation": ["Our DFT code, HSEsol DFPT Γ-point phonons with their ground state (20 atoms, 18 k-points, spin-polarised): 20 min on 32 vCPUs (AMD EPYC).", "Our DFT code, HSEsol single point (20 atoms, 16 k-points, spin-polarised): 3.8 min on 16 vCPUs (Intel Xeon).", "Our DFT code, HSEsol DFPT permittivity and Born charges with their ground state (20 atoms, 16 k-points, spin-polarised): 9.9 min on 16 vCPUs (AMD EPYC).", "Together these used 14 vCPU-hours."]}}